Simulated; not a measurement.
{"material": "amorphous Si₂Sm₂O₇ on GaN", "family": "amorphous insulators on GaN and silicon carbide", "design": {"channel": "GaN", "host": "Si", "guest": "Sm", "share": 0.5, "nitrogen": 0}, "what": "one periodic stack of amorphous Si₂Sm₂O₇ and GaN(0001), with two interfaces", "formula": "Ga120Sm20H18N120O79Si20", "method": "Quenched from the melt with the learned potential PET-MAD, and partly relaxed in r²SCAN (our DFT code) with the channel's inner planes held. The barriers use this stack's line-up, HSE06 edges for the channel, and dielectric-dependent PBE0 edges for the vibrating glass. The channel is two mirrored halves, whose backs are capped with hydrogen and face each other across a gap.", "check_against_measurements": {"summary": "Barriers for holes were compared with 18 photoemission values from three groups, mostly of simple oxides on GaN. A change of insulator within one group's values was 0.63 eV off, against 1.03 eV for predicting no change, but among the metal oxides alone it was hardly better than predicting no change. Barriers for electrons failed the same check (1.6 eV off, no better than no change), and oxynitrides, the interface's own dipole and the other properties are unchecked.", "properties": {"barrier for holes": {"bar": "missed, with an error in a change of 0.63 eV, where 0.5 was allowed and predicting no change gives 1.03", "least_change_taken_as_resolved": "0.65 eV"}}, "failed": {"barrier for electrons": "an error in a change of 1.63 eV, against a bar of 0.50 and 1.60 for predicting no change"}}, "known_limit": "Against 12 measured cases on GaN and SiC, ten of this method's conduction edges were within about 0.8 eV, as often high as low. MgO's was about 3 eV too low, and that of an oxide of Al and Ti 1.5 eV too high. So a change in the barrier for electrons between insulators was no better than predicting none. Where our DFT code holds a lanthanide's 4f shell in the core, it uses pslibrary's PAW files with an added f projector. That projector was set by agreement with VASP, so a repeat in VASP isn't wholly independent.", "caveats": ["The learned potential treated Sm as Y. DFT has Sm with its 4f shell in the core, so the edges leave out any 4f levels.", "By our own rule, a cell is partly crystallised if its cations' strongest Bragg peak is over half a perfect crystal's. Glassy ones have 0.15 to 0.4 of it, and some lie between.", "The hybrid's gaps of these glasses can miss those of real films by about 2 eV either way. Silica's is 9.9 eV against a measured 8.9 (Afanas'ev and Stesmans, 2000), and MgO's barriers on GaN are 2.3 eV for holes and 0.1 for electrons, against a measured 1.2 and 2.8 (Supardan and colleagues, 2019)."], "against_photoemission": "This very pair wasn't compared. In the check's SiO₂ on GaN, the barrier for holes is within 0.1 eV of the median of 2 series of measurements (whose values span 1.2 eV). This design may miss by another amount.", "quench_ps": 13.8, "partly_crystallised": false, "strongest_bragg_peak_of_the_cations": 0.226, "barriers_ev": {"electrons": 3.133, "holes": 0.734}, "r2scan_gap_at_one_k_point_ev": 1.741, "largest_force_left_ev_angstrom": 0.16, "structure_from_learned_potential": {"lattice_angstrom": [[9.567, 5.524, 0.0], [-9.567, 5.524, 0.0], [0.0, 0.0, 47.555]], "sites_fractional": [["Ga", 0.0046, 0.4991, 0.5925], ["Ga", 0.169, 0.8336, 0.5935], ["Ga", 0.9991, 0.9993, 0.5883], ["Ga", 0.1652, 0.3295, 0.589], ["Ga", 0.333, 0.6674, 0.5828], ["Ga", 0.3339, 0.1657, 0.59], ["Ga", 0.5025, 0.5048, 0.5921], ["Ga", 0.6697, 0.8344, 0.5897], ["Ga", 0.5045, 0.0065, 0.5892], ["Ga", 0.6827, 0.3445, 0.5903], ["Ga", 0.8359, 0.6699, 0.5899], ["Ga", 0.8337, 0.1692, 0.5897], ["N", 0.1675, 0.6689, 0.5764], ["N", 0.3346, 0.9994, 0.5774], ["N", 0.1686, 0.167, 0.5755], ["N", 0.3321, 0.4983, 0.5766], ["N", 0.5019, 0.835, 0.5766], ["N", 0.5042, 0.3368, 0.5791], ["N", 0.6669, 0.668, 0.5766], ["N", 0.8337, 0.0009, 0.5757], ["N", 0.6691, 0.171, 0.5754], ["N", 0.8465, 0.5109, 0.5755], ["N", 0.0053, 0.836, 0.5769], ["N", 0.0013, 0.3337, 0.5771], ["Ga", 0.164, 0.667, 0.5352], ["Ga", 0.3326, 0.9991, 0.536], ["Ga", 0.1668, 0.1662, 0.5349], ["Ga", 0.3334, 0.4981, 0.5348], ["Ga", 0.502, 0.8353, 0.5346], ["Ga", 0.5012, 0.3338, 0.5365], ["Ga", 0.6671, 0.6667, 0.5356], ["Ga", 0.8337, 0.0005, 0.5351], ["Ga", 0.6674, 0.1679, 0.5351], ["Ga", 0.8354, 0.5016, 0.5354], ["Ga", 0.0009, 0.8332, 0.5359], ["Ga", 0.9996, 0.3338, 0.5357], ["N", 0.0, 0.5, 0.5219], ["N", 0.1667, 0.8333, 0.5219], ["N", 0.0, 0.0, 0.5219], ["N", 0.1667, 0.3333, 0.5219], ["N", 0.3333, 0.6667, 0.5219], ["N", 0.3333, 0.1667, 0.5219], ["N", 0.5, 0.5, 0.5219], ["N", 0.6667, 0.8333, 0.5219], ["N", 0.5, 0.0, 0.5219], ["N", 0.6667, 0.3333, 0.5219], ["N", 0.8333, 0.6667, 0.5219], ["N", 0.8333, 0.1667, 0.5219], ["Ga", 0.0, 0.5, 0.4808], ["Ga", 0.1667, 0.8333, 0.4808], ["Ga", 0.0, 0.0, 0.4808], ["Ga", 0.1667, 0.3333, 0.4808], ["Ga", 0.3333, 0.6667, 0.4808], ["Ga", 0.3333, 0.1667, 0.4808], ["Ga", 0.5, 0.5, 0.4808], ["Ga", 0.6667, 0.8333, 0.4808], ["Ga", 0.5, 0.0, 0.4808], ["Ga", 0.6667, 0.3333, 0.4808], ["Ga", 0.8333, 0.6667, 0.4808], ["Ga", 0.8333, 0.1667, 0.4808], ["N", 0.1667, 0.6667, 0.4673], ["N", 0.3333, 1.0, 0.4673], ["N", 0.1667, 0.1667, 0.4673], ["N", 0.3333, 0.5, 0.4673], ["N", 0.5, 0.8333, 0.4673], ["N", 0.5, 0.3333, 0.4673], ["N", 0.6667, 0.6667, 0.4673], ["N", 0.8333, 1.0, 0.4673], ["N", 0.6667, 0.1667, 0.4673], ["N", 0.8333, 0.5, 0.4673], ["N", 0.0, 0.8333, 0.4673], ["N", 1.0, 0.3333, 0.4673], ["Ga", 0.1667, 0.6667, 0.4262], ["Ga", 0.3333, 1.0, 0.4262], ["Ga", 0.1667, 0.1667, 0.4262], ["Ga", 0.3333, 0.5, 0.4262], ["Ga", 0.5, 0.8333, 0.4262], ["Ga", 0.5, 0.3333, 0.4262], ["Ga", 0.6667, 0.6667, 0.4262], ["Ga", 0.8333, 1.0, 0.4262], ["Ga", 0.6667, 0.1667, 0.4262], ["Ga", 0.8333, 0.5, 0.4262], ["Ga", 0.0, 0.8333, 0.4262], ["Ga", 1.0, 0.3333, 0.4262], ["N", 0.0, 0.5, 0.4127], ["N", 0.1667, 0.8333, 0.4127], ["N", 0.0, 0.0, 0.4127], ["N", 0.1667, 0.3333, 0.4127], ["N", 0.3333, 0.6667, 0.4127], ["N", 0.3333, 0.1667, 0.4127], ["N", 0.5, 0.5, 0.4127], ["N", 0.6667, 0.8333, 0.4127], ["N", 0.5, 0.0, 0.4127], ["N", 0.6667, 0.3333, 0.4127], ["N", 0.8333, 0.6667, 0.4127], ["N", 0.8333, 0.1667, 0.4127], ["Ga", 0.0, 0.5, 0.3715], ["Ga", 0.1667, 0.8333, 0.3715], ["Ga", 0.0, 0.0, 0.3715], ["Ga", 0.1667, 0.3333, 0.3715], ["Ga", 0.3333, 0.6667, 0.3715], ["Ga", 0.3333, 0.1667, 0.3715], ["Ga", 0.5, 0.5, 0.3715], ["Ga", 0.6667, 0.8333, 0.3715], ["Ga", 0.5, 0.0, 0.3715], ["Ga", 0.6667, 0.3333, 0.3715], ["Ga", 0.8333, 0.6667, 0.3715], ["Ga", 0.8333, 0.1667, 0.3715], ["N", 0.1667, 0.6667, 0.3581], ["N", 0.3333, 1.0, 0.3581], ["N", 0.1667, 0.1667, 0.3581], ["N", 0.3333, 0.5, 0.3581], ["N", 0.5, 0.8333, 0.3581], ["N", 0.5, 0.3333, 0.3581], ["N", 0.6667, 0.6667, 0.3581], ["N", 0.8333, 1.0, 0.3581], ["N", 0.6667, 0.1667, 0.3581], ["N", 0.8333, 0.5, 0.3581], ["N", 0.0, 0.8333, 0.3581], ["N", 1.0, 0.3333, 0.3581], ["H", 0.3333, 1.0, 0.3366], ["H", 0.1667, 0.1667, 0.3366], ["H", 0.3333, 0.5, 0.3366], ["H", 0.5, 0.8333, 0.3366], ["H", 0.6667, 0.6667, 0.3366], ["H", 0.6667, 0.1667, 0.3366], ["H", 0.8333, 0.5, 0.3366], ["H", 0.0, 0.8333, 0.3366], ["H", 1.0, 0.3333, 0.3366], ["Ga", 0.9976, 0.4981, 0.003], ["Ga", 0.1657, 0.8348, 0.0069], ["Ga", 0.9968, 0.0024, 0.999], ["Ga", 0.1702, 0.3344, 0.9978], ["Ga", 0.334, 0.666, 0.0004], ["Ga", 0.3344, 0.1698, 0.002], ["Ga", 0.5008, 0.5002, 0.9994], ["Ga", 0.6633, 0.8352, 0.0007], ["Ga", 0.498, 0.9975, 0.9996], ["Ga", 0.6672, 0.3344, 0.999], ["Ga", 0.8366, 0.6716, 0.9975], ["Ga", 0.8334, 0.1674, 0.0], ["N", 0.1666, 0.6672, 0.0135], ["N", 0.3337, 0.0011, 0.0138], ["N", 0.1637, 0.1662, 0.0131], ["N", 0.3329, 0.5007, 0.0134], ["N", 0.4958, 0.8324, 0.0147], ["N", 0.5044, 0.3352, 0.0142], ["N", 0.6687, 0.6693, 0.012], ["N", 0.831, 0.001, 0.0135], ["N", 0.664, 0.1651, 0.0129], ["N", 0.8315, 0.5038, 0.0132], ["N", 0.0003, 0.8373, 0.0138], ["N", 0.0032, 0.3315, 0.0138], ["Ga", 0.1673, 0.6655, 0.0556], ["Ga", 0.3354, 0.0019, 0.0555], ["Ga", 0.1656, 0.1669, 0.0542], ["Ga", 0.3332, 0.4994, 0.0543], ["Ga", 0.4997, 0.8333, 0.055], ["Ga", 0.5018, 0.3345, 0.0547], ["Ga", 0.6668, 0.6667, 0.0537], ["Ga", 0.833, 0.0004, 0.0545], ["Ga", 0.6666, 0.1668, 0.0542], ["Ga", 0.8318, 0.5005, 0.0543], ["Ga", 0.998, 0.8338, 0.0552], ["Ga", 0.001, 0.3318, 0.0546], ["N", 0.0, 0.5, 0.0681], ["N", 0.1667, 0.8333, 0.0681], ["N", 0.0, 0.0, 0.0681], ["N", 0.1667, 0.3333, 0.0681], ["N", 0.3333, 0.6667, 0.0681], ["N", 0.3333, 0.1667, 0.0681], ["N", 0.5, 0.5, 0.0681], ["N", 0.6667, 0.8333, 0.0681], ["N", 0.5, 0.0, 0.0681], ["N", 0.6667, 0.3333, 0.0681], ["N", 0.8333, 0.6667, 0.0681], ["N", 0.8333, 0.1667, 0.0681], ["Ga", 0.0, 0.5, 0.1092], ["Ga", 0.1667, 0.8333, 0.1092], ["Ga", 0.0, 0.0, 0.1092], ["Ga", 0.1667, 0.3333, 0.1092], ["Ga", 0.3333, 0.6667, 0.1092], ["Ga", 0.3333, 0.1667, 0.1092], ["Ga", 0.5, 0.5, 0.1092], ["Ga", 0.6667, 0.8333, 0.1092], ["Ga", 0.5, 0.0, 0.1092], ["Ga", 0.6667, 0.3333, 0.1092], ["Ga", 0.8333, 0.6667, 0.1092], ["Ga", 0.8333, 0.1667, 0.1092], ["N", 0.1667, 0.6667, 0.1227], ["N", 0.3333, 1.0, 0.1227], ["N", 0.1667, 0.1667, 0.1227], ["N", 0.3333, 0.5, 0.1227], ["N", 0.5, 0.8333, 0.1227], ["N", 0.5, 0.3333, 0.1227], ["N", 0.6667, 0.6667, 0.1227], ["N", 0.8333, 1.0, 0.1227], ["N", 0.6667, 0.1667, 0.1227], ["N", 0.8333, 0.5, 0.1227], ["N", 0.0, 0.8333, 0.1227], ["N", 1.0, 0.3333, 0.1227], ["Ga", 0.1667, 0.6667, 0.1638], ["Ga", 0.3333, 1.0, 0.1638], ["Ga", 0.1667, 0.1667, 0.1638], ["Ga", 0.3333, 0.5, 0.1638], ["Ga", 0.5, 0.8333, 0.1638], ["Ga", 0.5, 0.3333, 0.1638], ["Ga", 0.6667, 0.6667, 0.1638], ["Ga", 0.8333, 1.0, 0.1638], ["Ga", 0.6667, 0.1667, 0.1638], ["Ga", 0.8333, 0.5, 0.1638], ["Ga", 0.0, 0.8333, 0.1638], ["Ga", 1.0, 0.3333, 0.1638], ["N", 0.0, 0.5, 0.1773], ["N", 0.1667, 0.8333, 0.1773], ["N", 0.0, 0.0, 0.1773], ["N", 0.1667, 0.3333, 0.1773], ["N", 0.3333, 0.6667, 0.1773], ["N", 0.3333, 0.1667, 0.1773], ["N", 0.5, 0.5, 0.1773], ["N", 0.6667, 0.8333, 0.1773], ["N", 0.5, 0.0, 0.1773], ["N", 0.6667, 0.3333, 0.1773], ["N", 0.8333, 0.6667, 0.1773], ["N", 0.8333, 0.1667, 0.1773], ["Ga", 0.0, 0.5, 0.2185], ["Ga", 0.1667, 0.8333, 0.2185], ["Ga", 0.0, 0.0, 0.2185], ["Ga", 0.1667, 0.3333, 0.2185], ["Ga", 0.3333, 0.6667, 0.2185], ["Ga", 0.3333, 0.1667, 0.2185], ["Ga", 0.5, 0.5, 0.2185], ["Ga", 0.6667, 0.8333, 0.2185], ["Ga", 0.5, 0.0, 0.2185], ["Ga", 0.6667, 0.3333, 0.2185], ["Ga", 0.8333, 0.6667, 0.2185], ["Ga", 0.8333, 0.1667, 0.2185], ["N", 0.1667, 0.6667, 0.2319], ["N", 0.3333, 1.0, 0.2319], ["N", 0.1667, 0.1667, 0.2319], ["N", 0.3333, 0.5, 0.2319], ["N", 0.5, 0.8333, 0.2319], ["N", 0.5, 0.3333, 0.2319], ["N", 0.6667, 0.6667, 0.2319], ["N", 0.8333, 1.0, 0.2319], ["N", 0.6667, 0.1667, 0.2319], ["N", 0.8333, 0.5, 0.2319], ["N", 0.0, 0.8333, 0.2319], ["N", 1.0, 0.3333, 0.2319], ["H", 0.3333, 1.0, 0.2534], ["H", 0.1667, 0.1667, 0.2534], ["H", 0.3333, 0.5, 0.2534], ["H", 0.5, 0.8333, 0.2534], ["H", 0.6667, 0.6667, 0.2534], ["H", 0.6667, 0.1667, 0.2534], ["H", 0.8333, 0.5, 0.2534], ["H", 0.0, 0.8333, 0.2534], ["H", 1.0, 0.3333, 0.2534], ["O", 0.6256, 0.6611, 0.6776], ["O", 0.5757, 0.8559, 0.7169], ["O", 0.2905, 0.7493, 0.8572], ["Si", 0.1458, 0.016, 0.8526], ["O", 0.7478, 0.9501, 0.8697], ["Sm", 0.2786, 0.0621, 0.7787], ["O", 0.8813, 0.7126, 0.9605], ["O", 0.6408, 0.098, 0.9102], ["Si", 0.2554, 0.5853, 0.8597], ["O", 0.3426, 0.9746, 0.9015], ["O", 0.4654, 0.9639, 0.961], ["O", 0.63, 0.5619, 0.8665], ["Si", 0.1763, 0.86, 0.9042], ["O", 0.839, 0.1916, 0.9607], ["Si", 0.1522, 0.1486, 0.6393], ["O", 0.1651, 0.296, 0.6287], ["Si", 0.9993, 0.3612, 0.8262], ["O", 0.099, 0.9015, 0.9289], ["Sm", 0.8199, 0.77, 0.8724], ["O", 0.7344, 0.1236, 0.7208], ["Sm", 0.5895, 0.037, 0.8055], ["O", 0.1829, 0.8003, 0.7808], ["O", 0.8455, 0.8543, 0.9157], ["O", 0.0713, 0.5179, 0.6294], ["O", 0.8316, 0.683, 0.6282], ["O", 0.3402, 0.6845, 0.9608], ["O", 0.3431, 0.2774, 0.7953], ["Si", 0.22, 0.7058, 0.7104], ["O", 0.0015, 0.8047, 0.6749], ["O", 0.6294, 0.8558, 0.9634], ["O", 0.3714, 0.2954, 0.918], ["O", 0.5704, 0.4065, 0.6603], ["O", 0.1669, 0.813, 0.6315], ["O", 0.5439, 0.8344, 0.823], ["Sm", 0.9529, 0.6112, 0.6518], ["Si", 0.704, 0.488, 0.8825], ["Si", 0.8483, 0.3408, 0.9501], ["O", 0.2971, 0.6568, 0.6877], ["O", 0.8876, 0.4009, 0.8128], ["O", 0.9791, 0.2159, 0.7478], ["Si", 0.674, 0.0092, 0.6382], ["O", 0.3477, 0.1903, 0.9642], ["Sm", 0.5022, 0.9212, 0.8764], ["O", 0.9043, 0.6463, 0.8265], ["O", 0.7523, 0.417, 0.8552], ["O", 0.0055, 0.0156, 0.6277], ["Si", 0.8374, 0.2226, 0.748], ["Sm", 0.5218, 0.417, 0.7722], ["O", 0.4825, 0.4703, 0.962], ["Si", 0.9513, 0.426, 0.7048], ["Sm", 0.1909, 0.466, 0.6596], ["Sm", 0.4866, 0.2509, 0.8392], ["O", 0.7418, 0.1674, 0.7748], ["O", 0.8435, 0.6142, 0.8952], ["Si", 0.9023, 0.0897, 0.8669], ["Si", 0.3477, 0.3306, 0.9489], ["O", 0.0878, 0.3337, 0.8045], ["O", 0.0542, 0.5982, 0.7039], ["Si", 0.4791, 0.8285, 0.9493], ["Sm", 0.4555, 0.625, 0.7121], ["O", 0.8496, 0.9748, 0.6988], ["Si", 0.5193, 0.5167, 0.6599], ["Sm", 0.1312, 0.7502, 0.8263], ["O", 0.0941, 0.5024, 0.8454], ["Sm", 0.2353, 0.9594, 0.6676], ["Sm", 0.7748, 0.2582, 0.8824], ["Sm", 0.1483, 0.5321, 0.9273], ["O", 0.4427, 0.919, 0.766], ["O", 0.6761, 0.8682, 0.6287], ["O", 0.6209, 0.3361, 0.8974], ["O", 0.9275, 0.1645, 0.8969], ["O", 0.3865, 0.4608, 0.7432], ["O", 0.8156, 0.1449, 0.6279], ["O", 0.5978, 0.118, 0.8514], ["O", 0.8824, 0.3793, 0.7359], ["O", 0.6984, 0.3259, 0.96], ["O", 0.1513, 0.7089, 0.9114], ["Si", 0.4512, 0.6722, 0.8124], ["O", 0.9873, 0.4719, 0.9652], ["O", 0.2648, 0.8673, 0.709], ["O", 0.0019, 0.0273, 0.8569], ["O", 0.464, 0.1961, 0.7508], ["O", 0.5388, 0.0198, 0.6276], ["O", 0.8393, 0.4079, 0.6812], ["O", 0.2079, 0.342, 0.9591], ["O", 0.1029, 0.8728, 0.8731], ["O", 0.3722, 0.4638, 0.6774], ["O", 0.2441, 0.5225, 0.8901], ["O", 0.9544, 0.9813, 0.9613], ["Sm", 0.4855, 0.0519, 0.7255], ["O", 0.513, 0.8258, 0.9168], ["Si", 0.9434, 0.8529, 0.9414], ["Sm", 0.8366, 0.8318, 0.6597], ["O", 0.7595, 0.3765, 0.6247], ["O", 0.0452, 0.3542, 0.6949], ["O", 0.3666, 0.5721, 0.8395], ["O", 0.4801, 0.5459, 0.6282], ["O", 0.3165, 0.6718, 0.7947], ["Sm", 0.7721, 0.0076, 0.927], ["Si", 0.804, 0.4806, 0.8232], ["Si", 0.3042, 0.7686, 0.7705], ["O", 0.1377, 0.9525, 0.8216], ["O", 0.6589, 0.417, 0.8064], ["O", 0.1609, 0.1267, 0.7484], ["O", 0.905, 0.3812, 0.9186], ["O", 0.2676, 0.6743, 0.7411], ["O", 0.2848, 0.1338, 0.6282], ["Si", 0.709, 0.9834, 0.703], ["O", 0.4525, 0.1032, 0.6833], ["O", 0.5199, 0.6033, 0.7936], ["Sm", 0.1998, 0.3218, 0.7702], ["O", 0.1525, 0.1263, 0.6728], ["Sm", 0.4761, 0.169, 0.9263], ["Sm", 0.6373, 0.2613, 0.6607], ["Sm", 0.0583, 0.1456, 0.7128], ["O", 0.2886, 0.1495, 0.86], ["O", 0.4312, 0.089, 0.81], ["O", 0.9076, 0.2151, 0.8457], ["O", 0.6687, 0.0194, 0.6721]]}, "structure_after_r2scan": {"lattice_angstrom": [[9.567, 5.524, 0.0], [-9.567, 5.524, 0.0], [0.0, 0.0, 47.555]], "sites_fractional": [["Ga", 0.0054, 0.4986, 0.5908], ["Ga", 0.1667, 0.831, 0.5928], ["Ga", 0.9988, 0.9977, 0.5879], ["Ga", 0.1648, 0.3273, 0.5889], ["Ga", 0.3327, 0.6663, 0.5832], ["Ga", 0.3334, 0.1642, 0.5895], ["Ga", 0.5021, 0.5028, 0.5923], ["Ga", 0.6687, 0.8324, 0.5888], ["Ga", 0.5033, 0.0044, 0.5895], ["Ga", 0.6807, 0.3431, 0.59], ["Ga", 0.8338, 0.6687, 0.5895], ["Ga", 0.8326, 0.1669, 0.5899], ["N", 0.1679, 0.668, 0.5756], ["N", 0.3343, 0.9979, 0.5773], ["N", 0.1682, 0.1654, 0.5751], ["N", 0.332, 0.4971, 0.5768], ["N", 0.501, 0.8343, 0.5763], ["N", 0.5031, 0.3354, 0.5785], ["N", 0.6644, 0.6655, 0.5761], ["N", 0.8334, 1.0, 0.5755], ["N", 0.6683, 0.1695, 0.5756], ["N", 0.8454, 0.5091, 0.5753], ["N", 0.0037, 0.8343, 0.5763], ["N", 0.0004, 0.3305, 0.5767], ["Ga", 0.1646, 0.6671, 0.5349], ["Ga", 0.3328, 0.9991, 0.536], ["Ga", 0.1668, 0.1661, 0.5348], ["Ga", 0.3334, 0.498, 0.535], ["Ga", 0.5016, 0.8352, 0.5347], ["Ga", 0.5009, 0.3338, 0.5365], ["Ga", 0.6666, 0.6663, 0.5355], ["Ga", 0.8338, 0.0006, 0.5351], ["Ga", 0.6672, 0.1676, 0.5353], ["Ga", 0.8352, 0.5016, 0.5353], ["Ga", 0.0007, 0.833, 0.5357], ["Ga", 0.9994, 0.333, 0.5356], ["N", 0.0, 0.5, 0.5219], ["N", 0.1667, 0.8333, 0.5219], ["N", 0.0, 0.0, 0.5219], ["N", 0.1667, 0.3333, 0.5219], ["N", 0.3333, 0.6667, 0.5219], ["N", 0.3333, 0.1667, 0.5219], ["N", 0.5, 0.5, 0.5219], ["N", 0.6667, 0.8333, 0.5219], ["N", 0.5, 0.0, 0.5219], ["N", 0.6667, 0.3333, 0.5219], ["N", 0.8333, 0.6667, 0.5219], ["N", 0.8333, 0.1667, 0.5219], ["Ga", 0.0, 0.5, 0.4808], ["Ga", 0.1667, 0.8333, 0.4808], ["Ga", 0.0, 0.0, 0.4808], ["Ga", 0.1667, 0.3333, 0.4808], ["Ga", 0.3333, 0.6667, 0.4808], ["Ga", 0.3333, 0.1667, 0.4808], ["Ga", 0.5, 0.5, 0.4808], ["Ga", 0.6667, 0.8333, 0.4808], ["Ga", 0.5, 0.0, 0.4808], ["Ga", 0.6667, 0.3333, 0.4808], ["Ga", 0.8333, 0.6667, 0.4808], ["Ga", 0.8333, 0.1667, 0.4808], ["N", 0.1667, 0.6667, 0.4673], ["N", 0.3333, 1.0, 0.4673], ["N", 0.1667, 0.1667, 0.4673], ["N", 0.3333, 0.5, 0.4673], ["N", 0.5, 0.8333, 0.4673], ["N", 0.5, 0.3333, 0.4673], ["N", 0.6667, 0.6667, 0.4673], ["N", 0.8333, 1.0, 0.4673], ["N", 0.6667, 0.1667, 0.4673], ["N", 0.8333, 0.5, 0.4673], ["N", 0.0, 0.8333, 0.4673], ["N", 1.0, 0.3333, 0.4673], ["Ga", 0.1667, 0.6667, 0.4262], ["Ga", 0.3333, 1.0, 0.4262], ["Ga", 0.1667, 0.1667, 0.4262], ["Ga", 0.3333, 0.5, 0.4262], ["Ga", 0.5, 0.8333, 0.4262], ["Ga", 0.5, 0.3333, 0.4262], ["Ga", 0.6667, 0.6667, 0.4262], ["Ga", 0.8333, 1.0, 0.4262], ["Ga", 0.6667, 0.1667, 0.4262], ["Ga", 0.8333, 0.5, 0.4262], ["Ga", 0.0, 0.8333, 0.4262], ["Ga", 1.0, 0.3333, 0.4262], ["N", 0.0, 0.5, 0.4127], ["N", 0.1667, 0.8333, 0.4127], ["N", 0.0, 0.0, 0.4127], ["N", 0.1667, 0.3333, 0.4127], ["N", 0.3333, 0.6667, 0.4127], ["N", 0.3333, 0.1667, 0.4127], ["N", 0.5, 0.5, 0.4127], ["N", 0.6667, 0.8333, 0.4127], ["N", 0.5, 0.0, 0.4127], ["N", 0.6667, 0.3333, 0.4127], ["N", 0.8333, 0.6667, 0.4127], ["N", 0.8333, 0.1667, 0.4127], ["Ga", 0.0, 0.5, 0.3715], ["Ga", 0.1667, 0.8333, 0.3715], ["Ga", 0.0, 0.0, 0.3715], ["Ga", 0.1667, 0.3333, 0.3715], ["Ga", 0.3333, 0.6667, 0.3715], ["Ga", 0.3333, 0.1667, 0.3715], ["Ga", 0.5, 0.5, 0.3715], ["Ga", 0.6667, 0.8333, 0.3715], ["Ga", 0.5, 0.0, 0.3715], ["Ga", 0.6667, 0.3333, 0.3715], ["Ga", 0.8333, 0.6667, 0.3715], ["Ga", 0.8333, 0.1667, 0.3715], ["N", 0.1667, 0.6667, 0.3581], ["N", 0.3333, 1.0, 0.3581], ["N", 0.1667, 0.1667, 0.3581], ["N", 0.3333, 0.5, 0.3581], ["N", 0.5, 0.8333, 0.3581], ["N", 0.5, 0.3333, 0.3581], ["N", 0.6667, 0.6667, 0.3581], ["N", 0.8333, 1.0, 0.3581], ["N", 0.6667, 0.1667, 0.3581], ["N", 0.8333, 0.5, 0.3581], ["N", 0.0, 0.8333, 0.3581], ["N", 1.0, 0.3333, 0.3581], ["H", 0.3333, 1.0, 0.3366], ["H", 0.1667, 0.1667, 0.3366], ["H", 0.3333, 0.5, 0.3366], ["H", 0.5, 0.8333, 0.3366], ["H", 0.6667, 0.6667, 0.3366], ["H", 0.6667, 0.1667, 0.3366], ["H", 0.8333, 0.5, 0.3366], ["H", 0.0, 0.8333, 0.3366], ["H", 1.0, 0.3333, 0.3366], ["Ga", 0.9964, 0.4972, 0.0027], ["Ga", 0.165, 0.8337, 0.0065], ["Ga", 0.9962, 0.0004, 0.9988], ["Ga", 0.1672, 0.333, 0.9982], ["Ga", 0.332, 0.6638, 0.0007], ["Ga", 0.3325, 0.169, 0.0025], ["Ga", 0.4984, 0.4976, 0.9989], ["Ga", 0.6623, 0.8333, 0.0015], ["Ga", 0.497, 0.9959, 0.0002], ["Ga", 0.667, 0.3329, 0.9993], ["Ga", 0.8349, 0.6692, 0.9977], ["Ga", 0.8321, 0.1658, 0.0004], ["N", 0.1653, 0.6661, 0.0137], ["N", 0.3327, 0.0003, 0.014], ["N", 0.1617, 0.1651, 0.0135], ["N", 0.3316, 0.4989, 0.0136], ["N", 0.4941, 0.8306, 0.0152], ["N", 0.5037, 0.3343, 0.0142], ["N", 0.6665, 0.6662, 0.0121], ["N", 0.8309, 0.9997, 0.0137], ["N", 0.6631, 0.1634, 0.0134], ["N", 0.831, 0.5027, 0.0136], ["N", 0.9994, 0.8357, 0.0138], ["N", 0.0015, 0.3308, 0.0141], ["Ga", 0.1671, 0.6654, 0.0554], ["Ga", 0.3351, 0.0015, 0.0554], ["Ga", 0.1649, 0.1667, 0.0543], ["Ga", 0.3331, 0.4991, 0.0542], ["Ga", 0.4994, 0.8331, 0.0552], ["Ga", 0.5018, 0.3346, 0.0546], ["Ga", 0.6663, 0.6659, 0.0537], ["Ga", 0.8332, 0.0004, 0.0544], ["Ga", 0.6664, 0.1665, 0.0543], ["Ga", 0.8319, 0.5005, 0.0543], ["Ga", 0.9979, 0.8337, 0.055], ["Ga", 0.0009, 0.3319, 0.0546], ["N", 0.0, 0.5, 0.0681], ["N", 0.1667, 0.8333, 0.0681], ["N", 0.0, 0.0, 0.0681], ["N", 0.1667, 0.3333, 0.0681], ["N", 0.3333, 0.6667, 0.0681], ["N", 0.3333, 0.1667, 0.0681], ["N", 0.5, 0.5, 0.0681], ["N", 0.6667, 0.8333, 0.0681], ["N", 0.5, 0.0, 0.0681], ["N", 0.6667, 0.3333, 0.0681], ["N", 0.8333, 0.6667, 0.0681], ["N", 0.8333, 0.1667, 0.0681], ["Ga", 0.0, 0.5, 0.1092], ["Ga", 0.1667, 0.8333, 0.1092], ["Ga", 0.0, 0.0, 0.1092], ["Ga", 0.1667, 0.3333, 0.1092], ["Ga", 0.3333, 0.6667, 0.1092], ["Ga", 0.3333, 0.1667, 0.1092], ["Ga", 0.5, 0.5, 0.1092], ["Ga", 0.6667, 0.8333, 0.1092], ["Ga", 0.5, 0.0, 0.1092], ["Ga", 0.6667, 0.3333, 0.1092], ["Ga", 0.8333, 0.6667, 0.1092], ["Ga", 0.8333, 0.1667, 0.1092], ["N", 0.1667, 0.6667, 0.1227], ["N", 0.3333, 1.0, 0.1227], ["N", 0.1667, 0.1667, 0.1227], ["N", 0.3333, 0.5, 0.1227], ["N", 0.5, 0.8333, 0.1227], ["N", 0.5, 0.3333, 0.1227], ["N", 0.6667, 0.6667, 0.1227], ["N", 0.8333, 1.0, 0.1227], ["N", 0.6667, 0.1667, 0.1227], ["N", 0.8333, 0.5, 0.1227], ["N", 0.0, 0.8333, 0.1227], ["N", 1.0, 0.3333, 0.1227], ["Ga", 0.1667, 0.6667, 0.1638], ["Ga", 0.3333, 1.0, 0.1638], ["Ga", 0.1667, 0.1667, 0.1638], ["Ga", 0.3333, 0.5, 0.1638], ["Ga", 0.5, 0.8333, 0.1638], ["Ga", 0.5, 0.3333, 0.1638], ["Ga", 0.6667, 0.6667, 0.1638], ["Ga", 0.8333, 1.0, 0.1638], ["Ga", 0.6667, 0.1667, 0.1638], ["Ga", 0.8333, 0.5, 0.1638], ["Ga", 0.0, 0.8333, 0.1638], ["Ga", 1.0, 0.3333, 0.1638], ["N", 0.0, 0.5, 0.1773], ["N", 0.1667, 0.8333, 0.1773], ["N", 0.0, 0.0, 0.1773], ["N", 0.1667, 0.3333, 0.1773], ["N", 0.3333, 0.6667, 0.1773], ["N", 0.3333, 0.1667, 0.1773], ["N", 0.5, 0.5, 0.1773], ["N", 0.6667, 0.8333, 0.1773], ["N", 0.5, 0.0, 0.1773], ["N", 0.6667, 0.3333, 0.1773], ["N", 0.8333, 0.6667, 0.1773], ["N", 0.8333, 0.1667, 0.1773], ["Ga", 0.0, 0.5, 0.2185], ["Ga", 0.1667, 0.8333, 0.2185], ["Ga", 0.0, 0.0, 0.2185], ["Ga", 0.1667, 0.3333, 0.2185], ["Ga", 0.3333, 0.6667, 0.2185], ["Ga", 0.3333, 0.1667, 0.2185], ["Ga", 0.5, 0.5, 0.2185], ["Ga", 0.6667, 0.8333, 0.2185], ["Ga", 0.5, 0.0, 0.2185], ["Ga", 0.6667, 0.3333, 0.2185], ["Ga", 0.8333, 0.6667, 0.2185], ["Ga", 0.8333, 0.1667, 0.2185], ["N", 0.1667, 0.6667, 0.2319], ["N", 0.3333, 1.0, 0.2319], ["N", 0.1667, 0.1667, 0.2319], ["N", 0.3333, 0.5, 0.2319], ["N", 0.5, 0.8333, 0.2319], ["N", 0.5, 0.3333, 0.2319], ["N", 0.6667, 0.6667, 0.2319], ["N", 0.8333, 1.0, 0.2319], ["N", 0.6667, 0.1667, 0.2319], ["N", 0.8333, 0.5, 0.2319], ["N", 0.0, 0.8333, 0.2319], ["N", 1.0, 0.3333, 0.2319], ["H", 0.3333, 1.0, 0.2534], ["H", 0.1667, 0.1667, 0.2534], ["H", 0.3333, 0.5, 0.2534], ["H", 0.5, 0.8333, 0.2534], ["H", 0.6667, 0.6667, 0.2534], ["H", 0.6667, 0.1667, 0.2534], ["H", 0.8333, 0.5, 0.2534], ["H", 0.0, 0.8333, 0.2534], ["H", 1.0, 0.3333, 0.2534], ["O", 0.6185, 0.6568, 0.6784], ["O", 0.5837, 0.8581, 0.7194], ["O", 0.2676, 0.7103, 0.8515], ["Si", 0.116, 0.9948, 0.8517], ["O", 0.7268, 0.9391, 0.8709], ["Sm", 0.2516, 0.0175, 0.7779], ["O", 0.8738, 0.7048, 0.9607], ["O", 0.6273, 0.0917, 0.9097], ["Si", 0.2588, 0.5601, 0.8592], ["O", 0.3218, 0.9504, 0.8992], ["O", 0.4607, 0.9579, 0.9619], ["O", 0.59, 0.5572, 0.8758], ["Si", 0.1559, 0.8386, 0.9027], ["O", 0.837, 0.1889, 0.9616], ["Si", 0.1546, 0.1457, 0.6389], ["O", 0.1644, 0.2916, 0.6282], ["Si", 0.9845, 0.3484, 0.8303], ["O", 0.0922, 0.8852, 0.929], ["Sm", 0.7932, 0.7533, 0.8704], ["O", 0.7435, 0.126, 0.7194], ["Sm", 0.5786, 0.0126, 0.8063], ["O", 0.1576, 0.7448, 0.7841], ["O", 0.8416, 0.8454, 0.9156], ["O", 0.0621, 0.5098, 0.6277], ["O", 0.8218, 0.6805, 0.6272], ["O", 0.3366, 0.6795, 0.9614], ["O", 0.3412, 0.2528, 0.797], ["Si", 0.2054, 0.6951, 0.711], ["O", 0.9908, 0.7893, 0.6757], ["O", 0.626, 0.8495, 0.9646], ["O", 0.3475, 0.2814, 0.9179], ["O", 0.5665, 0.401, 0.6647], ["O", 0.1604, 0.8035, 0.6302], ["O", 0.5367, 0.7999, 0.8214], ["Sm", 0.9312, 0.5904, 0.6513], ["Si", 0.6666, 0.475, 0.886], ["Si", 0.8463, 0.338, 0.9507], ["O", 0.2923, 0.6631, 0.6874], ["O", 0.899, 0.4355, 0.8283], ["O", 0.9743, 0.212, 0.7503], ["Si", 0.671, 0.0012, 0.6383], ["O", 0.3356, 0.1841, 0.9649], ["Sm", 0.4813, 0.8947, 0.8761], ["O", 0.8494, 0.6391, 0.8295], ["O", 0.6786, 0.3966, 0.8549], ["O", 0.0087, 0.0132, 0.6269], ["Si", 0.8333, 0.2179, 0.7486], ["Sm", 0.5192, 0.384, 0.768], ["O", 0.4721, 0.4625, 0.9618], ["Si", 0.943, 0.4163, 0.7058], ["Sm", 0.1825, 0.463, 0.6596], ["Sm", 0.45, 0.2232, 0.8367], ["O", 0.721, 0.1548, 0.7727], ["O", 0.8257, 0.5902, 0.8921], ["Si", 0.8801, 0.0753, 0.8652], ["Si", 0.336, 0.323, 0.9489], ["O", 0.0522, 0.3504, 0.8017], ["O", 0.0418, 0.588, 0.7032], ["Si", 0.4769, 0.823, 0.9506], ["Sm", 0.4447, 0.6179, 0.7147], ["O", 0.8578, 0.9725, 0.7016], ["Si", 0.5145, 0.5102, 0.6614], ["Sm", 0.088, 0.7164, 0.8291], ["O", 0.0927, 0.4334, 0.8557], ["Sm", 0.2263, 0.9453, 0.668], ["Sm", 0.7582, 0.2595, 0.8813], ["Sm", 0.1496, 0.5146, 0.925], ["O", 0.4147, 0.8845, 0.7675], ["O", 0.6705, 0.8617, 0.6273], ["O", 0.6094, 0.3308, 0.9028], ["O", 0.9216, 0.1616, 0.8938], ["O", 0.3667, 0.4332, 0.7425], ["O", 0.8108, 0.1404, 0.6281], ["O", 0.5809, 0.099, 0.8515], ["O", 0.8768, 0.376, 0.7372], ["O", 0.6987, 0.3248, 0.9612], ["O", 0.1301, 0.6857, 0.9076], ["Si", 0.4493, 0.6389, 0.8105], ["O", 0.9862, 0.4703, 0.9652], ["O", 0.2456, 0.8549, 0.7129], ["O", 0.9729, 0.007, 0.8543], ["O", 0.4464, 0.1652, 0.7514], ["O", 0.536, 0.0143, 0.6283], ["O", 0.8301, 0.3894, 0.682], ["O", 0.1982, 0.3376, 0.9594], ["O", 0.0785, 0.8541, 0.8726], ["O", 0.3656, 0.4584, 0.6782], ["O", 0.2984, 0.5588, 0.8911], ["O", 0.9553, 0.9755, 0.9612], ["Sm", 0.4844, 0.0245, 0.7271], ["O", 0.5136, 0.8244, 0.9184], ["Si", 0.9375, 0.8444, 0.9413], ["Sm", 0.8332, 0.8334, 0.6607], ["O", 0.7474, 0.3774, 0.625], ["O", 0.042, 0.3507, 0.6966], ["O", 0.3531, 0.5342, 0.8363], ["O", 0.479, 0.5335, 0.6289], ["O", 0.3214, 0.6256, 0.7891], ["Sm", 0.7673, 0.0041, 0.9262], ["Si", 0.7701, 0.4721, 0.8264], ["Si", 0.2846, 0.728, 0.7716], ["O", 0.1087, 0.9286, 0.821], ["O", 0.6605, 0.386, 0.8024], ["O", 0.1505, 0.1163, 0.7526], ["O", 0.8997, 0.368, 0.919], ["O", 0.248, 0.6479, 0.7403], ["O", 0.289, 0.1341, 0.6277], ["Si", 0.7175, 0.9806, 0.7042], ["O", 0.4446, 0.0791, 0.6845], ["O", 0.5247, 0.5701, 0.7937], ["Sm", 0.1988, 0.3207, 0.7762], ["O", 0.1509, 0.1195, 0.6721], ["Sm", 0.4529, 0.1454, 0.9265], ["Sm", 0.6252, 0.2433, 0.6612], ["Sm", 0.0734, 0.1557, 0.7149], ["O", 0.2533, 0.1306, 0.8602], ["O", 0.398, 0.0392, 0.8117], ["O", 0.8755, 0.1865, 0.8417], ["O", 0.6728, 0.0015, 0.6722]]}, "definitions": "The barrier for holes is the channel's valence edge less the insulator's, and that for electrons is the insulator's conduction edge less the channel's. By our own rule, the glass's valence edge passes over one filled level for every 20 anions, which in oxides usually puts it 0.2 to 0.7 eV under the highest, and with nitrogen can put it further. Its conduction edge passes over up to as many empty levels that are spread over fewer than ten atoms.", "run_times": ["r²SCAN and HSE06 on the channel's crystal in our DFT code (4 atoms): 11 s on 16 vCPUs (Intel Xeon).", "melt, quench and vibrations of the glass with PET-MAD, 6 runs (110 atoms): 1,749 to 2,078 s each on 4 vCPUs (AMD EPYC).", "r²SCAN relaxation of the glass in our DFT code, 6 runs (110 atoms): 252 to 716 s each on 16 vCPUs (Intel Xeon).", "levels of the glass in our DFT code, once with HSE06 and twice with dielectric-dependent PBE0, 6 runs (110 atoms): 326 to 575 s each on 16 vCPUs (Intel Xeon).", "melt and quench of the insulator on the channel with PET-MAD, 10 runs (287 atoms): 1,503 to 2,145 s each on 16 vCPUs (AMD EPYC).", "r²SCAN relaxation of the stack in our DFT code, 10 runs (377 atoms): 416 to 1,631 s each on 16 vCPUs (Intel Xeon)."]}